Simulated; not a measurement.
{"formula": "C15H21NO3", "space_group": "P2_1", "property": "spin–orbit splittings at the band edges", "method": {"name": "r²SCAN with spin–orbit coupling", "program": "dft", "known_error": "In our tests on 11 semiconductors with no atom heavier than tellurium, r²SCAN's split-off energies were typically 5% under the measured ones (in Carrier and Wei, arXiv:cond-mat/0403409), while its gaps are usually too narrow, and its spin splittings have had only one test against measurement (Sakano et al., arXiv:1205.3005)."}, "notes": ["The bands, and so the gap, were made self-consistent with spin–orbit coupling, with no atom moved.", "Coordinates of k are in the reciprocal axes of the conventional cell.", "The remaining notes are on the crystal's structure and ground state.", "In a crystal of molecules, the gap in r²SCAN+rVV10 was typically 35 to 45% narrower than by G₀W₀ in our tests."], "values": {"r²SCAN_gap_without_the_coupling_eV": 3.41, "r²SCAN_gap_with_the_coupling_eV": 3.41, "valence_top_at": "near k = (0, 0.46, 0)", "conduction_bottom_at": "zone-boundary point k = (0.5, 0, 0)", "valence_spin_splitting_meV": 0, "conduction_spin_splitting_meV": 0, "conduction_spin_splitting_coefficient_α_eV_Å": "under 0.05"}, "structure": {"cell": {"a": 9.224, "b": 4.889, "c": 14.245, "beta": 95.91}, "sites": [["C", "2a", 0.0035, 0, 0.0915], ["C", "2a", 0.0168, 0.778, 0.2341], ["C", "2a", 0.027, 0.4317, 0.3644], ["C", "2a", 0.0996, 0.5808, 0.2997], ["C", "2a", 0.1035, 0.2505, 0.4262], ["C", "2a", 0.1462, 0.2175, 0.7757], ["C", "2a", 0.1609, 0.4713, 0.9184], ["C", "2a", 0.1893, 0.1848, 0.6761], ["C", "2a", 0.2491, 0.5489, 0.3], ["C", "2a", 0.2531, 0.217, 0.4255], ["C", "2a", 0.3264, 0.3696, 0.3625], ["C", "2a", 0.3787, 0.4132, 0.8427], ["C", "2a", 0.3783, 0.1453, 0.1263], ["C", "2a", 0.4482, 0.6483, 0.591], ["C", "2a", 0.4573, 0.6805, 0.8681], ["H", "2a", 0.0371, 0.1948, 0.1258], ["H", "2a", 0.0307, 0.9856, 0.264], ["H", "2a", 0.0423, -0.006, 0.0217], ["H", "2a", 0.0449, 0.1331, 0.4746], ["H", "2a", 0.1579, 0.368, 0.6343], ["H", "2a", 0.1652, 0.0199, 0.813], ["H", "2a", 0.1915, 0.291, 0.9627], ["H", "2a", 0.2085, 0.6506, 0.9558], ["H", "2a", 0.3053, 0.1476, 0.6742], ["H", "2a", 0.3065, 0.6613, 0.2497], ["H", "2a", 0.3093, 0.0729, 0.4741], ["H", "2a", 0.3214, 0.3366, 0.1078], ["H", "2a", 0.3353, 0.6693, 0.6057], ["H", "2a", 0.3396, -0.0086, 0.0739], ["H", "2a", 0.3445, 0.0795, 0.194], ["H", "2a", 0.4094, 0.2587, 0.8979], ["H", "2a", 0.4182, 0.3367, 0.7779], ["H", "2a", 0.4217, 0.8316, 0.8141], ["H", "2a", 0.4271, 0.7593, 0.9354], ["H", "2a", 0.4545, 0.6693, 0.515], ["H", "2a", 0.4903, 0.4466, 0.6138], ["O", "2a", 0.0717, 0.7791, 0.1445], ["O", "2a", 0.1202, 0.9495, 0.6315], ["O", "2a", 0.4736, 0.3595, 0.3573], ["N", "2a", 0.2202, 0.4446, 0.8274]], "relaxed_in": "r²SCAN+rVV10", "starting_structure": "a measured one from the Crystallography Open Database"}, "ground_state": {"method": "r²SCAN+rVV10", "program": "dft", "energy_above_hull_meV_per_atom": 184, "magnetic_order": "none"}, "notes_on_the_results": {"notes": ["Without the coupling, neither edge is a threefold level that lies clear of the other bands, so no split-off energy is given.", "Spins at the valence edge: the band's two branches lie within 1 meV of each other. The edge lies 0.054 Å⁻¹ from the zone-boundary point k = (0, 0.5, 0), where time reversal makes them meet, and 1.6 meV higher than the band there. That is more than the splitting, so the edge has been moved by something else, and no linear coefficient describes it.", "Spins at the conduction edge: the band's two branches lie within 1 meV of each other. Near the zone-boundary point k = (0.5, 0, 0) they have no splitting that is linear in k, or one with a coefficient under 0.05 eV Å."]}, "run_times": {"this_property": ["r²SCAN single point, 2 runs (80 atoms): 11 s (16 k-points) and 24 s (60 k-points) on 16 vCPUs (AMD EPYC).", "r²SCAN single point with band energies, 2 runs (80 atoms, 16 k-points): 20 s (bands at 30 k-points) and 36 s (bands at 63 k-points) on 16 vCPUs (AMD EPYC).", "r²SCAN+SOC single point with band energies (80 atoms, 16 k-points, with a search for the band edges over many further k-points): 2.8 min on 16 vCPUs (AMD EPYC).", "Together these used 69 vCPU-minutes."]}}